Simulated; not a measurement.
{"formula": "PrCoGe", "space_group": "P4/nmm", "property": "altermagnetism and spin splitting", "method": {"name": "r²SCAN", "program": "our DFT code", "known_error": "Its classing of a given order agreed with a second analysis for all 137 antiferromagnets in our tests, so it is as sure as the calculated order and structure."}, "notes": ["These values belong to the calculated collinear order, which may well not be the real one, and another order would have others.", "The class leaves out the moments of the 4f electrons that are held in the core, and so holds only while those have no order of their own.", "The remaining notes are on the crystal's structure and ground state.", "Pr is calculated as trivalent, with its 4f electrons held in the core, so their moment and levels are left out. Its PAW file is pslibrary's, regenerated with an added f projector that was set by agreement with VASP.", "r²SCAN puts the magnetic metals Cr, Fe and Co too low in energy beside many of their compounds, so one that has been made can seem unstable, most of all where that element is among its competing phases.", "r²SCAN can give a metal moments that are too large, or that the real one lacks, and can choose the wrong order."], "caution": "The crystal's structure or ground state is in some doubt; see the notes after the results.", "values": {"is_altermagnet_without_4f_moments": false, "largest_spin_moment_within_a_sphere_without_4f_moments_μB": 1.51}, "structure": {"origin_choice": 2, "cell": {"a": 4.295, "c": 6.671}, "sites": [["Pr", "2c", 0.25, 0.25, 0.3063], ["Co", "2a", 0.75, 0.25, 0], ["Ge", "2c", 0.25, 0.25, 0.8126]], "relaxed_in": "r²SCAN", "starting_structure": "a measured one from the Crystallography Open Database"}, "ground_state": {"method": "r²SCAN", "program": "our DFT code", "energy_above_hull_meV_per_atom": 33, "magnetic_order_without_4f_moments": "antiferromagnetic"}, "notes_on_the_results": {"notes": ["In the calculated order, spins are opposed in 1/4 of the Co–Co pairs at 3.04 Å and in half at 4.29 Å. The real crystal's pattern can be another.", "It isn't an altermagnet, since a translation takes one spin's atoms to the other's, which makes the two spins' bands the same at every k-point.", "The remaining notes are on the crystal's structure and ground state.", "In its magnetic order, a distortion shifts atoms by up to 0.04 Å, which is averaged out in the structure that is given.", "The search for the ground state also went on from the structure and moments of another calculation of this crystal, which had ended lower than its usual starts, and whose times aren't counted here. That calculation began from its own structure, in space group P4/nmm, which may have been a measured one."]}}